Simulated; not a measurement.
{"formula": "ScRu3Ga2", "space_group": "Cmmm", "property": "plasma frequency and Fermi velocity", "method": {"name": "r²SCAN", "program": "The DFT code and BoltzTraP2 26.3.1", "known_error": "In our tests on 28 metals, its plasma frequencies missed the measured ones by 13% in the median and were mostly too high, most of all in the magnets Fe and FeSn, at 1.7 and 2.6 times the measured."}, "notes": ["BoltzTraP2 interpolated the bands from 384 irreducible k-points. The sums over the Fermi surface are at 300 K, without spin–orbit coupling. The plasma frequency is Drude's, unscreened. All electrons are taken to have one mean free path λ, which isn't calculated. Correlations that make electrons heavier are left out.", "These are the figures of the magnetic order that is given, and can change much with that order."], "caution": "The crystal's structure or ground state is in some doubt; see the notes after the results.", "structure": {"cell": {"a": 4.29, "b": 12.914, "c": 3.126}, "sites": [["Sc", "2a", 0, 0, 0], ["Ru", "2c", 0.5, 0, 0.5], ["Ru", "4j", 0, 0.1814, 0.5], ["Ga", "4i", 0, 0.3418, 0]], "relaxed_in": "r²SCAN", "starting_structure": "a calculated one from the Alexandria database"}, "values": {"plasma_frequency_eV": 4.47, "rms_fermi_velocity_1e5_m_per_s": 3.98, "resistivity_times_mean_free_path_1e-16_ohm_m2": 11.3, "lowest_plasma_frequency_eV": 3.82, "highest_plasma_frequency_eV": 5.39, "resistivity_times_mean_free_path_along_best_axis_1e-16_ohm_m2": 8.44, "resistivity_times_mean_free_path_along_worst_axis_1e-16_ohm_m2": 15.0, "spin_polarisation_of_current_percent": 13}, "ground_state": {"method": "r²SCAN", "program": "dft", "energy_above_hull_meV_per_atom": 7, "magnetic_order": "ferromagnetic", "kind_of_order_is_decided_in_this_method": false}, "notes_on_the_results": {"notes": ["The plasma frequency is 5.39 eV along c, 4.04 along a and 3.82 along b, with a root mean square of 4.47.", "The resistivity times λ is 8.44 × 10⁻¹⁶ Ω m² along c, 12.4 along a and 15.0 along b, with a harmonic mean of 11.3.", "The mean plasma frequency is 3.36 eV for the majority spin and 2.95 eV for the minority spin, which add in squares. In these sums the two spins have 0.21 and 0.49 states per eV and atom, with root-mean-square velocities of 5.45 and 3.13 × 10⁵ m/s. With one relaxation time, the current's spin polarisation is 13%, in favour of the majority spin.", "The remaining notes are on the crystal's structure and ground state.", "The crystal lies 7 meV per atom above another structure of this formula, one built by analogy with a form of HfRu₃Ga₂, in space group P-3m1.", "The magnetic order is undecided, since the lowest states are too close to rank with confidence. DFT often gives a metal weak moments that the real one lacks, so this one's may not be real.", "The ground state leaves out spin–orbit coupling, which is strong on Ru, and can change or remove the moments, and with them the order and any gap."]}, "run_times": {"this_property": ["r²SCAN single point with band energies, 3 runs (6 atoms, 960 k-points, spin-polarised): from 13 s (bands at 384 k-points) to 18 s (bands at 320 k-points) on 16 vCPUs (AMD EPYC), summing to 45 s.", "BoltzTraP2, band interpolation and Boltzmann transport, 2 runs (6 atoms, 10 bands): 9 s (384 irreducible k-points) and 13 s (152 irreducible k-points) on 4 vCPUs (AMD EPYC).", "Together these used 13 vCPU-minutes."]}}